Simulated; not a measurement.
{"formula": "Co3Sn2S2", "space_group": "R-3m", "property": "vacancy", "of": {"defect": "Sn vacancy", "site": ["Sn", "3a", 0, 0, 0], "charge": 0}, "method": {"name": "r²SCAN supercell, relaxed in a fixed cell", "program": "dft", "known_error": "In 25 pure metals the vacancy's energy was 0.3 eV from the measured one on average and up to 1.1 eV off; no alloy or metallic compound was checked, and of magnetic compounds only two oxides, whose O vacancies were 0.3 and 0.9 eV too high."}, "notes": ["It is in a ferromagnetic supercell of 56 atoms that repeats every 10.7 Å.", "In the compound the chemical potential of Sn is at most its element's, and wherever it is lower, the vacancy costs less by as much.", "An element's sites are numbered in the order in which the structure lists them.", "The values leave out spin–orbit coupling.", "The remaining notes are on the crystal's structure and ground state.", "r²SCAN can give a metal moments that are too large, or that the real one lacks, and can choose the wrong order.", "r²SCAN puts the magnetic metals Cr, Fe and Co too low in energy beside many of their compounds, so this crystal's energy above the hull may be too high."], "caution": "The crystal's structure or ground state is in some doubt; see the notes after the results.", "structure": {"cell": {"a": 5.362, "c": 13.012}, "sites": [["Co", "9d", 0.5, 0, 0.5], ["Sn", "3a", 0, 0, 0], ["Sn", "3b", 0, 0, 0.5], ["S", "6c", 0, 0, 0.2805]], "relaxed_in": "r²SCAN", "starting_structure": "a measured one from the Crystallography Open Database"}, "values": {"formation_energy_with_its_atom_put_in_its_element_eV": 2.04, "the_same_with_no_atom_moved_eV": 2.58, "element_as": "grey Sn (space group Fd-3m)", "change_of_net_moment_muB": -3.8}, "ground_state": {"method": "r²SCAN", "program": "dft", "energy_above_hull_meV_per_atom": 20, "magnetic_order": "ferromagnetic", "kind_of_order_is_decided_in_this_method": false}, "notes_on_the_results": {"notes": ["Of the sites that DFT relaxed, the cheapest is Sn1.", "Relaxing moves the nearest atoms: 6 Co by 0.15 Å outwards; 6 S by 0.10 Å inwards.", "A learned potential (PET-OMat) gave DFT its first guesses, and found no other low minimum by pushing the atoms around this vacancy. Also relaxed: Sn2, 0.13 eV higher (its largest move is Co's 0.11 Å).", "The remaining notes are on the crystal's structure and ground state.", "The magnetic order is undecided, since the lowest states are too close to rank with confidence."]}, "run_times": {"this_property": ["The learned potential PET-OMat, relaxations of a supercell with a vacancy (55 atoms, 2 defect positions): 51 s on 16 vCPUs (AMD EPYC).", "r²SCAN relaxation in a fixed cell, 3 runs (16 k-points, spin-polarised): from 42 s (56 atoms, 5 steps) to 63 s (55 atoms, 4 steps) on 16 vCPUs, summing to 2.5 min.", "r²SCAN single point, 5 runs (spin-polarised): from 18 s (7 atoms, 12×12×12 k-mesh) to 2.1 min (55 atoms, 6×6×6 k-mesh) on 16 vCPUs, summing to 5.6 min.", "r²SCAN single point (7 atoms, 128 k-points, spin-polarised): 9 s on 4 vCPUs (Intel Xeon).", "Together these used 2.4 vCPU-hours.", "Its runs, timed or not, include those on the perfect crystal, but not any shared ones behind its element's energy."]}}